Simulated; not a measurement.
{"formula": "C12H10CuN6O3", "space_group": "P-1", "property": "refractive index and optical absorption", "method": {"name": "r²SCAN+rVV10 by independent particles, moved to HSE06's gap, without excitons, local fields, phonons or spin–orbit coupling", "program": "dft", "known_error": "We have no test on magnets, and in our tests on 54 other crystals with direct gaps over 1.2 eV, it missed the refractive index measured below the gap by 3% on average."}, "notes": ["In a magnet one shift for all transitions is crude, and those within an ion's own shell, which colour many such crystals, are missing. Local fields, which are strong in a molecule or a molecular ion, would lower the index most along its bonds, and can halve the birefringence, though they hardly changed a carbonate's.", "The onsets share the error of HSE06's gap. In our tests on nine magnetic oxides of copper, HSE06's gap was always wider than the measured one, by 1.4 eV on average.", "Coordinates of k are in the reciprocal axes of the conventional cell.", "The remaining notes are on the crystal's structure and ground state.", "r²SCAN makes azides too stable beside N₂. So an azide can seem stable though the real one would release energy by giving off N₂.", "r²SCAN binds monovalent Cu in oxides too weakly against divalent Cu and the metal, by about 0.1 eV for each Cu atom in our test against measurement. So it makes Cu₂O unstable against CuO and Cu, though the real one is stable.", "Without a U, the gap in r²SCAN+rVV10 of a compound with moments on an open d shell can be several times too narrow.", "r²SCAN+rVV10 can choose the wrong magnetic order, or give one to a crystal that really has none."], "caution": "Some of these results are doubtful; see the notes after them.", "structure": {"cell": {"a": 7.272, "b": 8.705, "c": 10.481, "alpha": 77.73, "beta": 84.52, "gamma": 69.17}, "sites": [["Cu", "2i", 0.0967, 0.2682, 0.1407], ["C", "2i", 0.0393, 0.7782, 0.0901], ["C", "2i", 0.0742, 0.773, 0.5873], ["C", "2i", 0.1247, 0.2889, 0.8671], ["C", "2i", 0.1916, 0.3108, 0.7385], ["C", "2i", 0.2071, 0.8119, 0.4934], ["C", "2i", 0.2103, 0.8505, 0.8894], ["C", "2i", 0.212, 0.8417, 0.7476], ["C", "2i", 0.3468, 0.8676, 0.5303], ["C", "2i", 0.3442, 0.3742, 0.7079], ["C", "2i", 0.349, 0.8837, 0.6593], ["C", "2i", 0.3493, 0.3881, 0.9325], ["C", "2i", 0.4243, 0.4132, 0.8063], ["O", "2i", 0.1222, 0.8161, 0.1691], ["O", "2i", 0.3216, 0.9069, 0.9303], ["O", "2i", 0.342, 0.0135, 0.1853], ["N", "2i", 0.0753, 0.7897, 0.9588], ["N", "2i", 0.0768, 0.787, 0.7115], ["N", "2i", 0.2036, 0.327, 0.9617], ["N", "2i", 0.2289, 0.4161, 0.317], ["N", "2i", 0.2275, 0.4529, 0.4171], ["N", "2i", 0.2379, 0.3828, 0.2116], ["H", "2i", 0.0352, 0.2728, 0.4377], ["H", "2i", 0.1221, 0.2813, 0.6647], ["H", "2i", 0.1999, 0.7977, 0.3939], ["H", "2i", 0.2986, 0.9374, 0.1498], ["H", "2i", 0.3972, 0.3946, 0.608], ["H", "2i", 0.4044, 0.4157, 1.0142], ["H", "2i", 0.4528, 0.8972, 0.4587], ["H", "2i", 0.4563, 0.9245, 0.6937], ["H", "2i", 0.4572, 0.0245, 0.1344], ["H", "2i", 0.456, 0.5386, 0.2127]], "relaxed_in": "r²SCAN+rVV10", "starting_structure": "a measured one from the Crystallography Open Database"}, "values": {"refractive_index_at_long_wavelengths": 1.87, "electronic_permittivity": 3.49, "refractive_index_at_589_nm": 1.93, "refractive_index_at_589_nm_by_polarisation": {"at 46° from b": 1.54, "at 29° from a": 2.0, "at 16° from c": 2.19}, "birefringence_at_long_wavelengths": 0.579, "birefringence_at_589_nm": 0.653, "abbe_number": 17, "onset_of_direct_absorption_at_1_per_μm_eV": 3.33, "onset_above_band_gap_eV": 0.4, "onset_of_direct_absorption_at_10_per_μm_eV": 3.63, "direct_absorption_at_589_nm_per_μm": 0, "efficiency_of_an_ideal_solar_cell_0.5_μm_thick_by_direct_absorption_percent": 2.8}, "ground_state": {"method": "r²SCAN+rVV10", "program": "dft", "energy_above_hull_meV_per_atom": 255, "magnetic_order": "antiferromagnetic", "kind_of_order_is_decided_in_this_method": false}, "notes_on_the_results": {"notes": ["Every transition is moved up by 1.32 eV, which makes the least direct gap 2.94 eV, as in HSE06. That is also its band gap, to within 0.02 eV.", "The transition across r²SCAN+rVV10's least direct gap, at the zone-boundary point k = (0, 0.5, 0), is forbidden or nearly so: its Kane energy 2|p|²/m is under 0.01 eV. The first transition at that point whose mean Kane energy is 1 eV or more lies 2.80 eV higher.", "Direct absorption that is under 1 per μm, but can still matter in a thick piece, begins at the least direct gap of 2.94 eV.", "Some polarisation reaches 1 per μm at 2.95 eV, but from 3.02 to 3.29 eV none does, and only at 3.61 eV do they all. The first polarisation lies at 26° from c and the last at 17° from a, 87° apart. In between, the strongest absorption falls back to 0.03 per μm, at 3.23 eV.", "Up to 10 eV, the mean ε₂, smoothed by 0.1 eV, has 5 peaks, of which the lowest in energy and the most prominent are 2.1 at 4.1 eV, 3.0 at 5.4 eV, 4.3 at 7.0 eV and 1.3 at 9.0 eV.", "Sunlight (AM1.5G) offers 2.3 mA/cm² above the band gap of 2.92 eV, of which a film 500 nm thick on a mirror, with no reflection at its front, absorbs 1.2. With only the radiative loss of a perfect absorber with that gap, a film's efficiency would be 2.8%.", "A weaker band lies below the main absorption, and the onset at 1 per μm may be either's.", "The remaining notes are on the crystal's structure and ground state.", "Its volume ends 6% smaller than in the measured structure from which it began. The calculation leaves out thermal and zero-point expansion.", "The magnetic order is undecided, since the lowest states are too close to rank with confidence."]}, "run_times": {"this_property": ["HSE06 single point with band energies (64 atoms, 18 k-points, bands at 7 k-points, spin-polarised): 3.5 min on 32 vCPUs (Intel Xeon).", "r²SCAN+rVV10 single point with independent-particle optics (64 atoms, 60 k-points, 275 bands, k·p interpolation between the k-points, spin-polarised): 4.4 min on 16 vCPUs (AMD EPYC).", "r²SCAN+rVV10 single point with independent-particle optics (64 atoms, 60 k-points, 1 k-point for the optics, 82 empty bands, spin-polarised): 6.7 min on 16 vCPUs (Intel Xeon).", "Together these used 4.8 vCPU-hours."]}}